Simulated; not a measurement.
{"formula": "Sc4Ni3Si", "space_group": "Pmm2", "property": "Bader charges", "method": {"name": "r²SCAN, with Bader's analysis of the density", "program": "our DFT code", "known_error": "In our tests on over 100 crystals, our DFT code's and VASP's mean charges of an element differed by 0.01 e in the median, and by about 0.3 e at most, in perchlorates, where our DFT code's match a calculation with all the electrons."}, "notes": ["Sites are numbered by element in the order of the structure's list, and are given only where an element's atoms differ by 0.05 e or more.", "A Bader charge is not an oxidation state: in a salt it's usually smaller, and in an alloy it also counts how the atoms share the space.", "Our own script averages the atoms' charges, and gives any maximum of the density on a bond between two like atoms of a non-metal or metalloid to those atoms.", "Electrons between the atoms, as in an electride, count as an atom's unless the density has a maximum there."], "structure": {"cell": {"a": 3.429, "b": 4.028, "c": 9.783}, "sites": [["Sc", "1a", 0, 0, 0], ["Sc", "1b", 0, 0.5, 0.3003], ["Sc", "1c", 0.5, 0, 0.5098], ["Sc", "1d", 0.5, 0.5, 0.7812], ["Ni", "1a", 0, 0, 0.7217], ["Ni", "1b", 0, 0.5, 0.5733], ["Ni", "1c", 0.5, 0, 0.2151], ["Si", "1d", 0.5, 0.5, 0.0785]], "relaxed_in": "r²SCAN", "starting_structure": "a calculated one from the Alexandria database"}, "values": {"mean_charges_e": {"Sc": 1.49, "Ni": -1.5, "Si": -1.49}, "charges_of_unlike_sites_e": {"Ni1": -1.53, "Ni2": -1.53, "Ni3": -1.43}, "mean_basin_volumes_Å3": {"Sc": 11.6, "Ni": 21.6, "Si": 23.8}}, "ground_state": {"method": "r²SCAN", "program": "our DFT code", "energy_above_hull_meV_per_atom": 53, "magnetic_order": "none"}, "run_times": {"this_property": ["Our DFT code, r²SCAN single point with Bader charges (8 atoms, 672 k-points): 65 s on 4 vCPUs (AMD EPYC)."]}}